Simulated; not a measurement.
{"property": "core-level binding energies and their shifts (XPS)", "surface": "amorphous Ta₂O₅ with 4.7 OH per nm²", "species": "What this step leaves on the surface.", "step": "First ligand exchange, on amorphous Ta₂O₅ with 4.7 OH per nm²: ZrCp(NMe₂)₃ binds at O–H and loses NMe₂ as HNMe₂", "equation": "O–H* + ZrCp(NMe₂)₃ → O–Zr(C₅H₅)(NMe₂)₂* + HNMe₂", "notation": "A star marks what is bound to the surface. Cp is cyclopentadienyl and NMe₂ is dimethylamido.", "molecules": ["ZrCp(NMe₂)₃, (cyclopentadienyl)tris(dimethylamido)zirconium", "HNMe₂, dimethylamine"], "structure_from": "r²SCAN+rVV10 in our DFT code relaxed it, after a search with a learned potential. In that functional the step's energy is -1.99 eV, where a negative one is downhill. That doesn't show that the step occurs, and the product may have lower forms.", "series": ["Core levels after a step on several surfaces: ZrCp(NMe₂)₃ binds at X–H and loses NMe₂ as HNMe₂, changing the surface", "Core levels after a step on amorphous Ta₂O₅ with 4.7 OH per nm²: M(C₅H₅)(NMe₂)₃ binds at O–H and loses NMe₂ as HNMe₂, changing the central atom M", "Core levels after a step on amorphous Ta₂O₅ with 4.7 OH per nm²: a precursor of Zr binds at O–H and loses NMe₂ as HNMe₂, changing the rest of the precursor", "Core levels after a step on amorphous Ta₂O₅ with 4.7 OH per nm²: ZrCp(NMe₂)₃ loses one NMe₂ after another, the first as it arrives from the gas, changing the number of ligands already lost"], "slab": "The slab was cut from a glass that the learned potential PET-MAD-S 1.6 quenched from the melt, and that r²SCAN+rVV10 relaxed to zero stress. Its lower part is held, and carries three split water molecules. That potential placed the water, and annealed the slab, and r²SCAN+rVV10 then chose among several forms. Here its cell has 66 O, 24 Ta, 28 H, Zr, 9 C and 2 N in all, on 1.27 nm², which makes 0.79 of the added species per nm². This is one patch of 1.3 nm² of one glass, whose sites differ from each other and from other patches'. The clean face is metastable, as a rearranged form of a slab of 102 atoms lies about 1.0 eV lower in r²SCAN+rVV10.", "definition": "A binding energy is the energy that takes one electron out of that atom's core shell, with the other electrons relaxed and the nuclei held, as in the main line of an X-ray photoelectron spectrum (XPS). It counts from the clean face's vacuum level, with the substrate's own lines held where they are on the clean face, as spectra are aligned in practice. A measured spectrum counts from the sample's Fermi level, and so lies several eV lower, so it's the distances between the lines here, the substrate's included, that compare with one. A shift is this line less the other, so that a positive one is a higher binding energy. Its initial-state part is the change in the depth of the shell's Kohn–Sham level without a hole, and its final-state part is the rest, which is negative where the hole is better screened. Satellites, multiplets and vibrations are left out.", "method": "Plane-wave PAW DFT in VASP 6.6.1, in r²SCAN, HSE06 and PBEsol, all on that one structure, with a cutoff of 450 eV, real-space projectors, Gaussian smearing of 0.05 eV, the Γ point, and the Coulomb kernel cut off across the vacuum. The PAW files are O, Ta_pv, H, Zr_sv, C and N_GW. Each energy is the difference of two self-consistent total energies, with and without the hole (ΔSCF). The hole is spherical and has no spin, and the rest of the core is frozen. The runs have no spin. The electron leaves the slab. Our own classical correction turns the thin slab, with a hole in every cell, into a thick solid with one hole. It treats the hole as a charge in a layered dielectric (after Komsa and Pasquarello, Phys. Rev. Lett. 110, 095505, 2013), whose permittivity is the slab's own answer to a field in r²SCAN. With a hole the bands' fillings are held, with few or no empty bands, so VASP's warnings of too few bands and of their order are expected. The energy is minimised until a step gains under 3 meV, or for at most 16 steps (twice, if those still gain over 30), in PBEsol from the ground state's orbitals, and then in each other functional from the last one's. That aims at the state which grows out of the ground state, though where the hole pulls an empty level down, electrons can drift into it. Charges are Bader's, from critic2, and count the hole's own. They're only a rough guide to a shift, since a hole makes its atom's basin swell, and the border between two atoms of one element moves easily. So a species' gain of Bader electrons overstates what the hole draws from the slab, most of all where its atom is bonded to the surface. A bond here is a distance within about 0.4 Å of the sum of two covalent radii.", "scale": "The calculation gives only differences, so each functional is made to match one measured line of each element, which no shift depends on: Zr 3d5/2 at 178.8 eV from the Fermi level in zirconium (as given by the X-Ray Data Booklet), with HSE06 made to match r²SCAN on ZrCl4 gas instead; N 1s at 405.52 eV in NH3 gas (as given by Jana and Herbert, 2023); C 1s at 290.84 eV in CH4 gas (as given by Wang and Chong, 2025); O 1s at 539.9 eV in H2O gas (as given by Ozaki et al., 2016); Ta 4f7/2 at 21.6 eV from the Fermi level in tantalum (as given by the X-Ray Data Booklet), with HSE06 made to match r²SCAN on TaCl5 gas instead. ", "known_errors": "Our lab check was on OH, water and small molecules on oxides, half of them on TiO₂. r²SCAN missed 14 measured shifts between two lines of one element in one sample by 0.30 eV on average, or 11% of their mean size (HSE06 by 0.31 eV and PBEsol by 0.29 eV), and by 1.1 at most, and had the right sign in 14 of the 14 of 0.2 eV or more. It missed 4 distances between lines of unlike elements by 0.34 eV on average, or 0.16% (HSE06 by 0.26 eV and PBEsol by 0.53 eV), and by 0.5 at most. That met our own marks. It had no case like this one, with such a species on this sort of substrate, so these values' errors may be larger. A transition metal's own line in a compound is less sure: r²SCAN missed 6 measured shifts of Ti, Cr, Fe and Co between gases by 0.45 eV on average, or 18% (HSE06 by 0.30 eV). The scale of Zr and Ta is set in a metallic crystal, and carries over to other materials less well. On such scales r²SCAN's binding energies of gases were off from measurements by -0.1 to +0.1 eV for Sn, -1.2 to -0.3 eV for Ti, -1.1 to -0.3 eV for Cr, +0.3 to +0.4 eV for Fe and +0.2 to +0.9 eV for Co (at most 0.3%), and no other element was tested. A distance between such a line and another element's has that error too, and shifts between like compounds should be surer. On the molecules by which we chose the PAW files, r²SCAN's shifts differed on average from those of all-electron PySCF, whose whole core relaxes, by 0.05 eV for Zr (2%; 4 molecules; 0.05 eV in the final-state part alone), 0.04 eV for N (1%; 8 molecules; 0.02 eV in the final-state part alone), 0.05 eV for C (1%; 10 molecules; 0.03 eV in the final-state part alone), 0.03 eV for O (2%; 8 molecules; 0.05 eV in the final-state part alone) and 0.19 eV for Ta (6%; 3 molecules; 0.07 eV in the final-state part alone). In tests on a few insulators and semiconductors, a line moved by 0.03 eV on average and 0.16 at most with the holes twice as far apart, at the same coverage (21 holes, in PBEsol); by 0.03 eV on average and 0.10 at most with a thicker slab (9 holes, in PBEsol); by 0.01 eV on average and 0.08 at most with a finer k-mesh (15 holes, in PBEsol); by 0.03 eV on average and 0.13 at most with a cutoff of 600 eV and exact projectors (9 holes, in r²SCAN). Between our thin slabs of one compound, the distance of the substrate's own lines from each other varies by up to about 0.4 eV (0.7 in SrTiO₃). No shift of a surface species from a free molecule was checked against measurements, and such a one also has the error of the face's vacuum level. The lines are for this coverage, and include the field of the species in the other cells. In three PBEsol tests outside metals, a quarter of the coverage moved a line by 0.14 to 0.37 eV, or 14 to 27% of the species' change to the vacuum level. A line also depends on its structure: bonds 0.02 Å shorter moved one molecule's Hf 4f by 0.22 eV.", "substrate": {"about": "Its own lines are of a hole on one atom near the clean slab's middle, which is only 6 Å under its outermost atoms, moved by their initial-state shifts to the mean of that element's atoms there.", "binding_energy_eV": {"Ta 4f7/2": {"r²SCAN": 31.09, "HSE06": 31.19, "PBEsol": 30.48}, "O 1s": {"r²SCAN": 535.23, "HSE06": 535.32, "PBEsol": 535.34}}, "standard_deviation_of_those_atoms'_levels_in_r²SCAN_eV": {"Ta": 0.24, "O": 0.39}, "electronic_permittivity_in_the_slab's_middle_in_r²SCAN": 4.7, "change_of_the_vacuum_level_from_the_clean_face's_in_r²SCAN_eV": -0.47}, "lines": [{"line": "Zr 3d5/2", "atom": "Zr1", "which_is": "Zr in C9H17N2Zr, bonded to 2 N and 5 C, and to O of the surface", "atoms_like_it_with_itself": 1, "bond_lengths_ang": {"N": [2.01, 2.05], "C": [2.52, 2.52, 2.54, 2.57, 2.58], "surface O": [2.07]}, "height_over_the_clean_face's_outermost_heavy_atom_ang": 1.2, "binding_energy_eV": {"r²SCAN": 185.63, "HSE06": 185.57, "PBEsol": 185.32}, "shifts": [{"from": "free ZrCp(NMe2)3's Zr bonded to 3 N and 5 C", "eV": {"r²SCAN": 0.17, "HSE06": 0.17, "PBEsol": 0.14}, "initial-state_part_in_r²SCAN_eV": 0.9, "final-state_part_in_r²SCAN_eV": -0.73}], "in_r²SCAN": {"bader_charge_without_and_with_the_hole_e": [2.31, 2.21], "species'_gain_of_bader_electrons_with_the_hole": 0.18, "correction_for_the_hole's_images_already_included_eV": 2.99}}, {"line": "N 1s", "atom": "N2", "which_is": "N in C9H17N2Zr, bonded to 2 C and Zr", "atoms_like_it_with_itself": 2, "bond_lengths_ang": {"C": [1.44, 1.45], "Zr": [2.05]}, "height_over_the_clean_face's_outermost_heavy_atom_ang": 2.9, "binding_energy_eV": {"r²SCAN": 402.66, "HSE06": 402.7, "PBEsol": 402.82}, "shifts": [{"from": "free ZrCp(NMe2)3's N bonded to 2 C and Zr (the mean of 3 such atoms, at 402.79 eV in r²SCAN, which lie from 402.59 to 402.92)", "eV": {"r²SCAN": -0.13, "HSE06": -0.1, "PBEsol": -0.17}, "initial-state_part_in_r²SCAN_eV": 0.62, "final-state_part_in_r²SCAN_eV": -0.75}], "in_r²SCAN": {"bader_charge_without_and_with_the_hole_e": [-1.29, -1.21], "species'_gain_of_bader_electrons_with_the_hole": 0.11, "range_of_the_like_atoms'_initial-state_shifts_from_this_one_eV": [0.0, 0.27], "correction_for_the_hole's_images_already_included_eV": 3.12}}, {"line": "C 1s", "atom": "C3", "which_is": "C in C9H17N2Zr, bonded to H, 2 C and Zr", "atoms_like_it_with_itself": 5, "bond_lengths_ang": {"H": [1.08], "C": [1.41, 1.42], "Zr": [2.54]}, "height_over_the_clean_face's_outermost_heavy_atom_ang": 2.0, "binding_energy_eV": {"r²SCAN": 289.57, "HSE06": 289.71, "PBEsol": 289.61}, "shifts": [{"from": "free ZrCp(NMe2)3's C bonded to H, 2 C and Zr", "eV": {"r²SCAN": -0.26, "HSE06": -0.24, "PBEsol": -0.29}, "initial-state_part_in_r²SCAN_eV": 0.59, "final-state_part_in_r²SCAN_eV": -0.85}], "in_r²SCAN": {"bader_charge_without_and_with_the_hole_e": [-0.15, -1.24], "species'_gain_of_bader_electrons_with_the_hole": 0.1, "range_of_the_like_atoms'_initial-state_shifts_from_this_one_eV": [-0.12, 0.04], "correction_for_the_hole's_images_already_included_eV": 3.0}}, {"line": "C 1s", "atom": "C4", "which_is": "C in C9H17N2Zr, bonded to 3 H and N", "atoms_like_it_with_itself": 4, "bond_lengths_ang": {"H": [1.09, 1.1, 1.1], "N": [1.44]}, "height_over_the_clean_face's_outermost_heavy_atom_ang": 3.9, "binding_energy_eV": {"r²SCAN": 290.61, "HSE06": 290.63, "PBEsol": 290.57}, "shifts": [{"from": "free ZrCp(NMe2)3's C bonded to 3 H and N", "eV": {"r²SCAN": -0.2, "HSE06": -0.18, "PBEsol": -0.23}, "initial-state_part_in_r²SCAN_eV": 0.46, "final-state_part_in_r²SCAN_eV": -0.66}], "in_r²SCAN": {"bader_charge_without_and_with_the_hole_e": [0.36, -0.74], "species'_gain_of_bader_electrons_with_the_hole": 0.09, "range_of_the_like_atoms'_initial-state_shifts_from_this_one_eV": [-0.18, 0.18], "correction_for_the_hole's_images_already_included_eV": 3.25}}, {"line": "O 1s", "atom": "O5", "which_is": "surface O bonded to Ta, and to Zr of the species", "atoms_like_it_with_itself": 1, "bond_lengths_ang": {"Ta": [1.83], "species Zr": [2.07]}, "height_over_the_clean_face's_outermost_heavy_atom_ang": -0.4, "binding_energy_eV": {"r²SCAN": 535.53, "HSE06": 535.56, "PBEsol": 535.57}, "shifts": [{"from": "the substrate's own line", "eV": {"r²SCAN": 0.3, "HSE06": 0.25, "PBEsol": 0.23}, "initial-state_part_in_r²SCAN_eV": 0.24, "final-state_part_in_r²SCAN_eV": 0.06}], "in_r²SCAN": {"bader_charge_without_and_with_the_hole_e": [-1.18, -0.72], "correction_for_the_hole's_images_already_included_eV": 2.76}}], "agreement_of_the_functionals": {"shifts_whose_sign_they_agree_on": 5, "shifts_whose_sign_they_disagree_on": 0, "their_mean_span": "0.05 eV, or 25% of the shifts' mean size"}, "clean_face's_top_atoms'_binding_energies_in_r²SCAN_eV": ["O bonded to H and Ta, 1.2 Å deep: 535.55", "O bonded to H and Ta, 0.3 Å deep: 537.35", "O bonded to H and 2 Ta, 1.8 Å deep: 536.95", "O bonded to 2 Ta, 3.0 Å deep: 535.31", "O bonded to 3 Ta, 2.8 Å deep: 535.59"], "structure": {"about": "In Å, with z along the outward normal. The atoms with lines are numbered, and the rest of the species and the slab's nearest atoms follow.", "cell_ang": [[11.128, 0.0, 0.0], [-0.443, 11.412, 0.0], [0.0, 0.0, 27.0]], "atoms": ["Zr1 0.00 0.00 0.00", "N2 0.75 -0.97 1.64", "C3 -0.91 2.25 0.76", "C4 0.07 -1.77 2.64", "O5 1.02 -0.88 -1.58", "C 0.29 2.26 -1.18", "C 1.21 2.21 -0.10", "C 0.46 2.22 1.10", "C -1.01 2.28 -0.65", "H 0.56 2.24 -2.23", "H 2.28 2.18 -0.18", "H 0.87 2.18 2.10", "H -1.74 2.24 1.46", "H -1.94 2.27 -1.22", "C -3.27 -0.12 -0.26", "N -1.92 -0.60 -0.13", "C -1.85 -2.04 -0.36", "H -3.66 -0.29 -1.27", "H -3.93 -0.64 0.44", "H -3.32 0.95 -0.05", "H -2.42 -2.60 0.39", "H -2.23 -2.31 -1.35", "H -0.82 -2.42 -0.30", "C 2.14 -0.77 1.96", "H 2.68 -1.73 2.01", "H 2.28 -0.26 2.93", "H 2.64 -0.17 1.20", "H 0.52 -2.76 2.73", "H 0.11 -1.30 3.63", "H -0.98 -1.89 2.38", "Ta 0.63 -1.38 -3.30", "H -1.32 3.93 -2.61", "O 1.30 3.29 -4.22", "O -4.00 2.59 -2.41", "H -4.40 1.69 -2.45", "O -5.06 0.09 -3.35", "H -5.61 -0.55 -2.88", "O 0.96 0.51 -4.06", "O -1.68 2.09 -3.91", "O -0.99 -5.02 -1.21", "H 1.41 -6.36 -2.25", "O -0.03 -3.16 -2.99", "O -1.98 4.51 -3.02", "O -1.11 -0.85 -3.89", "O -2.57 -4.41 -3.71", "O 2.07 -1.98 -4.40", "Ta -0.89 0.78 -4.86", "Ta -3.36 3.35 -4.05", "H -1.30 -5.81 -0.76", "Ta 2.29 1.82 -5.12", "Ta -0.85 -4.84 -3.13", "O 1.06 -5.87 -3.01"]}, "run_times": ["the ground state of a slab in VASP, in PBEsol and then r²SCAN and then HSE06, with its answer to a field (130 atoms): 1,635 s on 16 vCPUs (AMD EPYC).", "a core hole of a slab in VASP, in PBEsol and then r²SCAN and then HSE06, 5 runs (130 atoms): 1,001 to 1,416 s each on 16 vCPUs (AMD EPYC, Intel Xeon)."]}